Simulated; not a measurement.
{"formula": "Cs2Mg(SeO4)2·6H2O", "space_group": "P2_1/c", "property": "spin–orbit splittings at the band edges", "method": {"name": "r²SCAN with spin–orbit coupling", "program": "dft", "known_error": "In our tests on 11 semiconductors with no atom heavier than tellurium, r²SCAN's split-off energies were typically 5% under the measured ones (in Carrier and Wei, arXiv:cond-mat/0403409), while its gaps are usually too narrow, and its spin splittings have had only one test against measurement (Sakano et al., arXiv:1205.3005)."}, "notes": ["The bands, and so the gap, were made self-consistent with spin–orbit coupling, with no atom moved.", "The crystal has an inversion, which with time reversal keeps every level twofold, so no band's spins are split.", "Coordinates of k are in the reciprocal axes of the conventional cell.", "The remaining notes are on the crystal's structure and ground state.", "The gap in r²SCAN is typically 20 to 30% too narrow, by our tests."], "structure": {"cell": {"a": 6.473, "b": 12.997, "c": 9.483, "beta": 106.05}, "sites": [["Cs", "4e", 0.3477, 0.1487, 0.6332], ["Mg", "2a", 0, 0, 0], ["H", "4e", 0.0108, 0.6799, 0.6488], ["H", "4e", 0.0742, 0.5939, 0.7678], ["H", "4e", 0.0908, 0.1276, 0.2326], ["H", "4e", 0.3134, 0.0942, 0.2055], ["H", "4e", 0.3333, 0.5582, 0.4017], ["H", "4e", 0.3142, 0.6351, 0.5221], ["Se", "4e", 0.2597, 0.6447, 0.1013], ["O", "4e", 0.0068, 0.1062, 0.8347], ["O", "4e", 0.0404, 0.6859, 0.1413], ["O", "4e", 0.16, 0.1061, 0.1578], ["O", "4e", 0.1974, 0.5728, 0.9531], ["O", "4e", 0.2853, 0.5632, 0.4908], ["O", "4e", 0.4068, 0.5749, 0.2384], ["O", "4e", 0.4051, 0.7439, 0.0784]], "relaxed_in": "r²SCAN", "starting_structure": "a measured one from the Crystallography Open Database"}, "values": {"r²SCAN_gap_without_the_coupling_eV": 4.91, "r²SCAN_gap_with_the_coupling_eV": 4.91, "valence_top_at": "near k = (0.33, 0, −0.33)", "conduction_bottom_at": "Γ", "valence_spin_splitting_meV": 0, "valence_spin_splitting_coefficient_α_eV_Å": 0, "conduction_spin_splitting_meV": 0, "conduction_spin_splitting_coefficient_α_eV_Å": 0}, "ground_state": {"method": "r²SCAN", "program": "dft", "energy_above_hull_meV_per_atom": 0, "magnetic_order": "none"}, "notes_on_the_results": {"notes": ["Without the coupling, neither edge is a threefold level that lies clear of the other bands, so no split-off energy is given."]}, "run_times": {"this_property": ["r²SCAN+SOC single point with band energies (62 atoms, 12 k-points, with a search for the band edges over many further k-points): 35 s on 16 vCPUs (AMD EPYC)."]}}